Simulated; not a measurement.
{"series": "on α-cristobalite SiO₂(101) with 4.9 single silanols per nm²: TaL₅ binds at O–H and loses L as HL", "what_changes": "the ligand L", "about": "These values are gathered from the members' own records, and the series may have further members that aren't given here. A pair of members is compared in the methods that have both. The methods disagree on it if two put it in opposite orders, each by more than any stated margin, and it's otherwise too close to tell if one is within that margin. Signs are counted likewise. A percentage is null where the mean size is within the margin. Agreement between methods doesn't show that they're right.", "quantities": [{"quantity": "the largest rise on the whole way from the reactants to the products, any desorption included, in eV", "methods_and_checks": ["Plane-wave PAW DFT on slabs in the DFT code, with no zero-point terms. A learned potential proposed the structures, r²SCAN+rVV10 converged them, and any other method is a single point on those. This sort of step missed our check against measurements. Against 4 measured apparent activation energies, of silanes with silica's OH and of water with Al–CH₃, with zero-point terms added, r²SCAN+rVV10 was off by 0.27 eV on average (31% of their mean size), and too low in 2. On the same structures the error was 0.26 eV (30%) in HSE06-D3(BJ), 0.28 eV (33%) in rev-vdW-DF2, 0.48 eV (56%) in RPBE. Of 5 differences over 0.3 eV between those cases, r²SCAN+rVV10 had the right sign in 3, and was off by 0.45 eV (55%) on average. One reference was measured in supercritical CO₂, and one is our slope through two measured rates. No barrier of a metal precursor, or on a nitride, was checked. As a rough test of energies, one molecule's ligand exchanges in r²SCAN+rVV10 released this share of a whole cycle's measured heat, which includes the film's condensation: 72% for Al₂O₃. RPBE has no dispersion term, so can put a state that dispersion binds, as it does a large adsorbed molecule, far too high. The methods' agreement is therefore also counted without it."], "members": [{"member": "Cl", "r²SCAN+rVV10": 0.64, "HSE06-D3(BJ)": 0.56, "rev-vdW-DF2": 0.5, "RPBE": 0.77, "ωB97M-V": 0.57}, {"member": "NMe₂", "note": "Its own record lists a doubt. Its barrier is out of a deeper well, in which a bond has already changed.", "r²SCAN+rVV10": 0.76, "HSE06-D3(BJ)": 0.6, "rev-vdW-DF2": 0.62, "RPBE": 0.98, "ωB97M-V": 0.84}], "agreement": {"margin": 0.03, "all methods but RPBE": {"on_each_member's_sign": {"agree": 2, "disagree": 0}, "on_each_pair's_order": {"agree": 1, "disagree": 0}}, "all methods": {"on_each_member's_sign": {"agree": 2, "disagree": 0}, "on_each_pair's_order": {"agree": 1, "disagree": 0}}, "HSE06-D3(BJ) against r²SCAN+rVV10": {"on_each_member's_sign": {"agree": 2, "disagree": 0}, "on_each_pair's_order": {"agree": 1, "disagree": 0}, "mean_difference": -0.12, "mean_absolute_difference_as_percent_of_the_mean_size": 17.1, "mean_absolute_difference_in_changes_between_members_as_percent_of_their_mean_size": 66.7}, "rev-vdW-DF2 against r²SCAN+rVV10": {"on_each_member's_sign": {"agree": 2, "disagree": 0}, "on_each_pair's_order": {"agree": 1, "disagree": 0}, "mean_difference": -0.14, "mean_absolute_difference_as_percent_of_the_mean_size": 20.0, "mean_absolute_difference_in_changes_between_members_as_percent_of_their_mean_size": 0.0}, "ωB97M-V against r²SCAN+rVV10": {"on_each_member's_sign": {"agree": 2, "disagree": 0}, "on_each_pair's_order": {"agree": 1, "disagree": 0}, "mean_difference": 0.005, "mean_absolute_difference_as_percent_of_the_mean_size": 10.7, "mean_absolute_difference_in_changes_between_members_as_percent_of_their_mean_size": 125.0}, "RPBE against r²SCAN+rVV10": {"on_each_member's_sign": {"agree": 2, "disagree": 0}, "on_each_pair's_order": {"agree": 1, "disagree": 0}, "mean_difference": 0.175, "mean_absolute_difference_as_percent_of_the_mean_size": 25.0, "mean_absolute_difference_in_changes_between_members_as_percent_of_their_mean_size": 75.0}}}, {"quantity": "the saddle's energy from the gas, in eV", "methods_and_checks": ["Plane-wave PAW DFT on slabs in the DFT code, with no zero-point terms. A learned potential proposed the structures, r²SCAN+rVV10 converged them, and any other method is a single point on those. This sort of step missed our check against measurements. Against 4 measured apparent activation energies, of silanes with silica's OH and of water with Al–CH₃, with zero-point terms added, r²SCAN+rVV10 was off by 0.27 eV on average (31% of their mean size), and too low in 2. On the same structures the error was 0.26 eV (30%) in HSE06-D3(BJ), 0.28 eV (33%) in rev-vdW-DF2, 0.48 eV (56%) in RPBE. Of 5 differences over 0.3 eV between those cases, r²SCAN+rVV10 had the right sign in 3, and was off by 0.45 eV (55%) on average. One reference was measured in supercritical CO₂, and one is our slope through two measured rates. No barrier of a metal precursor, or on a nitride, was checked. As a rough test of energies, one molecule's ligand exchanges in r²SCAN+rVV10 released this share of a whole cycle's measured heat, which includes the film's condensation: 72% for Al₂O₃. RPBE has no dispersion term, so can put a state that dispersion binds, as it does a large adsorbed molecule, far too high. The methods' agreement is therefore also counted without it."], "members": [{"member": "Cl", "r²SCAN+rVV10": -0.69, "HSE06-D3(BJ)": -0.75, "rev-vdW-DF2": -0.48, "RPBE": 0.77, "ωB97M-V": -0.74}, {"member": "NMe₂", "note": "Its own record lists a doubt. Its barrier is out of a deeper well, in which a bond has already changed.", "r²SCAN+rVV10": -0.86, "HSE06-D3(BJ)": -0.85, "rev-vdW-DF2": -0.73, "RPBE": 0.98, "ωB97M-V": -0.82}], "agreement": {"margin": 0.03, "all methods but RPBE": {"on_each_member's_sign": {"agree": 2, "disagree": 0}, "on_each_pair's_order": {"agree": 1, "disagree": 0}}, "all methods": {"on_each_member's_sign": {"agree": 0, "disagree": 2}, "on_each_pair's_order": {"agree": 0, "disagree": 1}}, "HSE06-D3(BJ) against r²SCAN+rVV10": {"on_each_member's_sign": {"agree": 2, "disagree": 0}, "on_each_pair's_order": {"agree": 1, "disagree": 0}, "mean_difference": -0.025, "mean_absolute_difference_as_percent_of_the_mean_size": 4.5, "mean_absolute_difference_in_changes_between_members_as_percent_of_their_mean_size": 41.2}, "rev-vdW-DF2 against r²SCAN+rVV10": {"on_each_member's_sign": {"agree": 2, "disagree": 0}, "on_each_pair's_order": {"agree": 1, "disagree": 0}, "mean_difference": 0.17, "mean_absolute_difference_as_percent_of_the_mean_size": 21.9, "mean_absolute_difference_in_changes_between_members_as_percent_of_their_mean_size": 47.1}, "ωB97M-V against r²SCAN+rVV10": {"on_each_member's_sign": {"agree": 2, "disagree": 0}, "on_each_pair's_order": {"agree": 1, "disagree": 0}, "mean_difference": -0.005, "mean_absolute_difference_as_percent_of_the_mean_size": 5.8, "mean_absolute_difference_in_changes_between_members_as_percent_of_their_mean_size": 52.9}, "RPBE against r²SCAN+rVV10": {"on_each_member's_sign": {"agree": 0, "disagree": 2}, "on_each_pair's_order": {"agree": 0, "disagree": 1}, "mean_difference": 1.65, "mean_absolute_difference_as_percent_of_the_mean_size": 212.9, "mean_absolute_difference_in_changes_between_members_as_percent_of_their_mean_size": 223.5}}}, {"quantity": "the adsorption energy, in eV", "methods_and_checks": ["Plane-wave PAW DFT on slabs in the DFT code, with no zero-point terms. A learned potential proposed the structures, r²SCAN+rVV10 converged them, and any other method is a single point on those. This sort of step missed our check against measurements. Against 4 measured apparent activation energies, of silanes with silica's OH and of water with Al–CH₃, with zero-point terms added, r²SCAN+rVV10 was off by 0.27 eV on average (31% of their mean size), and too low in 2. On the same structures the error was 0.26 eV (30%) in HSE06-D3(BJ), 0.28 eV (33%) in rev-vdW-DF2, 0.48 eV (56%) in RPBE. Of 5 differences over 0.3 eV between those cases, r²SCAN+rVV10 had the right sign in 3, and was off by 0.45 eV (55%) on average. One reference was measured in supercritical CO₂, and one is our slope through two measured rates. No barrier of a metal precursor, or on a nitride, was checked. As a rough test of energies, one molecule's ligand exchanges in r²SCAN+rVV10 released this share of a whole cycle's measured heat, which includes the film's condensation: 72% for Al₂O₃. RPBE has no dispersion term, so can put a state that dispersion binds, as it does a large adsorbed molecule, far too high. The methods' agreement is therefore also counted without it."], "members": [{"member": "Cl", "r²SCAN+rVV10": -1.15, "HSE06-D3(BJ)": -1.22, "rev-vdW-DF2": -0.94, "RPBE": 0.19, "ωB97M-V": -1.2}, {"member": "NMe₂", "note": "Its own record lists a doubt. Its barrier is out of a deeper well, in which a bond has already changed.", "r²SCAN+rVV10": -0.93, "HSE06-D3(BJ)": -0.96, "rev-vdW-DF2": -0.79, "RPBE": 0.43, "ωB97M-V": -0.95}], "agreement": {"margin": 0.03, "all methods but RPBE": {"on_each_member's_sign": {"agree": 2, "disagree": 0}, "on_each_pair's_order": {"agree": 1, "disagree": 0}}, "all methods": {"on_each_member's_sign": {"agree": 0, "disagree": 2}, "on_each_pair's_order": {"agree": 1, "disagree": 0}}, "HSE06-D3(BJ) against r²SCAN+rVV10": {"on_each_member's_sign": {"agree": 2, "disagree": 0}, "on_each_pair's_order": {"agree": 1, "disagree": 0}, "mean_difference": -0.05, "mean_absolute_difference_as_percent_of_the_mean_size": 4.8, "mean_absolute_difference_in_changes_between_members_as_percent_of_their_mean_size": 18.2}, "rev-vdW-DF2 against r²SCAN+rVV10": {"on_each_member's_sign": {"agree": 2, "disagree": 0}, "on_each_pair's_order": {"agree": 1, "disagree": 0}, "mean_difference": 0.175, "mean_absolute_difference_as_percent_of_the_mean_size": 16.8, "mean_absolute_difference_in_changes_between_members_as_percent_of_their_mean_size": 31.8}, "ωB97M-V against r²SCAN+rVV10": {"on_each_member's_sign": {"agree": 2, "disagree": 0}, "on_each_pair's_order": {"agree": 1, "disagree": 0}, "mean_difference": -0.035, "mean_absolute_difference_as_percent_of_the_mean_size": 3.4, "mean_absolute_difference_in_changes_between_members_as_percent_of_their_mean_size": 13.6}, "RPBE against r²SCAN+rVV10": {"on_each_member's_sign": {"agree": 0, "disagree": 2}, "on_each_pair's_order": {"agree": 1, "disagree": 0}, "mean_difference": 1.35, "mean_absolute_difference_as_percent_of_the_mean_size": 129.8, "mean_absolute_difference_in_changes_between_members_as_percent_of_their_mean_size": 9.1}}}, {"quantity": "the reaction energy, in eV", "methods_and_checks": ["Plane-wave PAW DFT on slabs in the DFT code, with no zero-point terms. A learned potential proposed the structures, r²SCAN+rVV10 converged them, and any other method is a single point on those. This sort of step missed our check against measurements. Against 4 measured apparent activation energies, of silanes with silica's OH and of water with Al–CH₃, with zero-point terms added, r²SCAN+rVV10 was off by 0.27 eV on average (31% of their mean size), and too low in 2. On the same structures the error was 0.26 eV (30%) in HSE06-D3(BJ), 0.28 eV (33%) in rev-vdW-DF2, 0.48 eV (56%) in RPBE. Of 5 differences over 0.3 eV between those cases, r²SCAN+rVV10 had the right sign in 3, and was off by 0.45 eV (55%) on average. One reference was measured in supercritical CO₂, and one is our slope through two measured rates. No barrier of a metal precursor, or on a nitride, was checked. As a rough test of energies, one molecule's ligand exchanges in r²SCAN+rVV10 released this share of a whole cycle's measured heat, which includes the film's condensation: 72% for Al₂O₃. RPBE has no dispersion term, so can put a state that dispersion binds, as it does a large adsorbed molecule, far too high. The methods' agreement is therefore also counted without it."], "members": [{"member": "Cl", "note": "In RPBE another of its products lies lower.", "r²SCAN+rVV10": -0.64, "HSE06-D3(BJ)": -0.71, "rev-vdW-DF2": -0.49, "RPBE": 0.38, "ωB97M-V": -0.75}, {"member": "NMe₂", "note": "Its own record lists a doubt. Its barrier is out of a deeper well, in which a bond has already changed.", "r²SCAN+rVV10": -1.55, "HSE06-D3(BJ)": -1.66, "rev-vdW-DF2": -1.42, "RPBE": -0.58, "ωB97M-V": -1.59}], "agreement": {"margin": 0.03, "all methods but RPBE": {"on_each_member's_sign": {"agree": 2, "disagree": 0}, "on_each_pair's_order": {"agree": 1, "disagree": 0}}, "all methods": {"on_each_member's_sign": {"agree": 1, "disagree": 1}, "on_each_pair's_order": {"agree": 1, "disagree": 0}}, "HSE06-D3(BJ) against r²SCAN+rVV10": {"on_each_member's_sign": {"agree": 2, "disagree": 0}, "on_each_pair's_order": {"agree": 1, "disagree": 0}, "mean_difference": -0.09, "mean_absolute_difference_as_percent_of_the_mean_size": 8.2, "mean_absolute_difference_in_changes_between_members_as_percent_of_their_mean_size": 4.4}, "rev-vdW-DF2 against r²SCAN+rVV10": {"on_each_member's_sign": {"agree": 2, "disagree": 0}, "on_each_pair's_order": {"agree": 1, "disagree": 0}, "mean_difference": 0.14, "mean_absolute_difference_as_percent_of_the_mean_size": 12.8, "mean_absolute_difference_in_changes_between_members_as_percent_of_their_mean_size": 2.2}, "ωB97M-V against r²SCAN+rVV10": {"on_each_member's_sign": {"agree": 2, "disagree": 0}, "on_each_pair's_order": {"agree": 1, "disagree": 0}, "mean_difference": -0.075, "mean_absolute_difference_as_percent_of_the_mean_size": 6.8, "mean_absolute_difference_in_changes_between_members_as_percent_of_their_mean_size": 7.7}, "RPBE against r²SCAN+rVV10": {"on_each_member's_sign": {"agree": 1, "disagree": 1}, "on_each_pair's_order": {"agree": 1, "disagree": 0}, "mean_difference": 0.995, "mean_absolute_difference_as_percent_of_the_mean_size": 90.9, "mean_absolute_difference_in_changes_between_members_as_percent_of_their_mean_size": 5.5}}}]}